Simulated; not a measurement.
{"formula": "KHfF5", "space_group": "Immm", "property": "refractive index and optical absorption", "method": {"name": "r²SCAN by independent particles, moved to HSE06's gap, without excitons, local fields, phonons or spin–orbit coupling", "program": "dft", "known_error": "In our tests on 54 crystals with direct gaps over 1.2 eV, it missed the refractive index measured below the gap by 3% on average, while Abbe numbers were about a quarter too high, and absorption near the edge was often only half the measured."}, "notes": ["The onsets rest on HSE06's gap, which is too narrow in such halides, and leave out excitons, which lower a real edge and so take back part of that error. In our tests on five, that gap lay from 1.5 eV under the measured edge of absorption to 0.3 above it.", "The remaining notes are on the crystal's structure and ground state.", "The gap of a halide in r²SCAN is typically 25 to 35% too narrow, by our tests."], "caution": "The crystal's structure or ground state is in some doubt; see the notes after the results.", "values": {"refractive_index_at_long_wavelengths": 1.37, "electronic_permittivity": 1.89, "refractive_index_at_589_nm": 1.38, "refractive_index_at_589_nm_by_polarisation": {"along a": 1.36, "along b": 1.39, "along c": 1.4}, "birefringence_at_long_wavelengths": 0.039, "birefringence_at_589_nm": 0.041, "abbe_number": 89, "onset_of_direct_absorption_at_1_per_μm_eV": 9.42, "onset_above_band_gap_eV": 0.39, "onset_of_direct_absorption_at_10_per_μm_eV": 9.6, "direct_absorption_at_589_nm_per_μm": 0, "efficiency_of_an_ideal_solar_cell_0.5_μm_thick_by_direct_absorption_percent": 0.0}, "structure": {"cell": {"a": 4.145, "b": 7.435, "c": 9.093}, "sites": [["K", "2a", 0, 0, 0], ["Hf", "2c", 0.5, 0.5, 0], ["F", "2d", 0.5, 0, 0.5], ["F", "4h", 0, 0.2669, 0.5], ["F", "4i", 0, 0, 0.284]], "relaxed_in": "r²SCAN", "starting_structure": "a calculated one from the Alexandria database"}, "ground_state": {"method": "r²SCAN", "program": "dft", "energy_above_hull_meV_per_atom": 75, "magnetic_order": "none"}, "notes_on_the_results": {"notes": ["Every transition is moved up by 1.50 eV, which makes the least direct gap 9.03 eV, as in HSE06. That is also its band gap.", "The transition across r²SCAN's least direct gap, at Γ, is forbidden or nearly so: its Kane energy 2|p|²/m is under 0.01 eV. The first transition at that point whose mean Kane energy is 1 eV or more lies 0.50 eV higher.", "Direct absorption that is under 1 per μm, but can still matter in a thick piece, begins at the least direct gap of 9.03 eV.", "Some polarisation reaches 1 per μm at 9.40 eV, and at 9.54 eV all of them do, a spread of 0.14 eV. By axis, it is first reached at 9.54 eV along a, 9.40 eV along b and 9.54 eV along c.", "Up to 16 eV, the mean ε₂, smoothed by 0.1 eV, has peaks of 3.8 at 10.6 eV, 1.1 at 11.7 eV and 2.1 at 15.3 eV.", "The remaining notes are on the crystal's structure and ground state.", "The crystal lies 75 meV per atom above another structure of this formula, one built by analogy with a form of KZrF₅, in space group P-1."]}, "run_times": {"this_property": ["HSE06 single point with band energies (7 atoms, 45 k-points, bands at 5 k-points): 7 s on 16 vCPUs (AMD EPYC).", "r²SCAN single point with independent-particle optics (7 atoms, 135 k-points, 74 bands, k·p interpolation between the k-points): 51 s on 4 vCPUs (Intel Xeon).", "r²SCAN single point with independent-particle optics (7 atoms, 135 k-points, 1 k-point for the optics, 27 empty bands): 10 s on 4 vCPUs (AMD EPYC).", "Together these used 5.9 vCPU-minutes."]}}